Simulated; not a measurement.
{"formula": "BaFe2AmO5", "space_group": "P4/mmm", "property": "relaxed structure and formation energy", "method": {"name": "r²SCAN+U (U = 2.5 eV on Fe)", "program": "dft", "known_error": "On oxides and halides with a U in our tests, it missed measured formation enthalpies by 0.03 eV per atom and volumes by 1% on average."}, "notes": ["DFT took every step of the relaxation. No distortion of lower symmetry was looked for, except any that an order of spins or orbitals brings, so the crystal may be unstable against one.", "The values with spin–orbit coupling rest on a further run, with no atom moved and the spins started along c. All the others leave it out. With Pa to Cm we haven't tested the coupling's effect on the formation energy against measurement, and it can differ much between functionals and between programs.", "The hull is built from a list of measured and predicted phases of these elements, in the same method. Most of those were relaxed by a learned potential and then loosely by DFT, which in a few left the potential's cell as it was.", "The energies of the metals with a U, and of O₂, F₂ and Cl₂, each have a shift that is fitted to measured formation enthalpies.", "The density takes Am's mass number as 243.", "A label such as O1 counts that element's sites, in the structure's order.", "Nearly all the compounds of Am from which the hull is built are copies of like elements' compounds, so a missing competing phase is likelier than usual.", "A partly filled 5f shell has several states in r²SCAN, and a calculation can end in one that is up to 0.1 eV per atom above the lowest, with another gap and another ranking of the magnetic orders. In our tests against measurement, r²SCAN bound trivalent americium too weakly, by about 0.8 eV for each Am atom, and tetravalent by 0.4. So it can make americium divalent where it really isn't.", "The moments on americium are the spins alone, without the orbital moment. In trivalent americium, the usual kind, the orbital moment cancels the spin, so americium may really have no moment.", "Americium has no stable isotope, so this crystal is radioactive.", "r²SCAN+U can choose the wrong magnetic order, or give one to a crystal that really has none."], "caution": "Some of these results are doubtful; see the notes after them.", "values": {"formation_energy_eV_per_atom": -2.442, "energy_above_hull_meV_per_atom": 18, "band_gap_eV": 0.0, "states_at_fermi_level_per_eV_per_atom": 0.06, "unenhanced_sommerfeld_coefficient_mJ_per_K2_per_mol_of_atoms": 0.14, "density_g_per_cm3": 7.94, "volume_Å3_per_atom": 13.29, "magnetic_order": "antiferromagnetic", "kind_of_order_is_decided_in_this_method": true, "net_moment_μB_per_formula_unit": 0.0, "formation_energy_with_spin_orbit_eV_per_atom": -2.454, "band_gap_with_spin_orbit_eV": 0.0, "states_at_fermi_level_with_spin_orbit_per_eV_per_atom": 0.1, "dimensions_of_bonding": 3, "is_polar": false, "nearest_neighbours_Å": {"Fe–O": 2.01, "Am–O": 2.47, "Ba–O": 2.8}, "neighbours": {"Ba": "12 O (4 at 2.80 and 8 at 3.06 Å) [BaO₁₂ cuboctahedron]", "Fe": "5 O (4 at 2.01 and 1 at 2.02 Å) [FeO₅ square pyramid]", "Am": "8 O at 2.47 Å [AmO₈ cube]", "O1": "2 Fe at 2.02 Å (180° apart) and 4 Ba at 2.80 Å", "O2": "2 Fe at 2.01 Å (163° apart), 2 Am at 2.47 Å and 2 Ba at 3.06 Å"}, "shortest_distances_of_other_pairs_Å": {"Fe–Am": 3.32, "Ba–Fe": 3.46, "Fe–Fe": 3.57, "Ba–Am": 3.8, "Ba–Ba": 3.97, "Am–Am": 3.97}, "lowest_mixture_of_other_formulas": [{"formula": "BaFe2O4", "space_group": "Cmc2_1", "share_of_atoms": 0.407, "formation_energy_eV_per_atom": -2.172, "structure_is_from": "the Materials Project"}, {"formula": "Am7O12", "space_group": "R-3", "share_of_atoms": 0.302, "formation_energy_eV_per_atom": -3.3, "structure_is_by_analogy": true}, {"formula": "Ba2Fe2O5", "space_group": "P2_1/c", "share_of_atoms": 0.238, "formation_energy_eV_per_atom": -2.365, "structure_is_from": "the Materials Project"}, {"formula": "Fe", "share_of_atoms": 0.053}], "energy_above_that_mixture_meV_per_atom": 2}, "structure": {"cell": {"a": 3.965, "c": 7.608}, "sites": [["Ba", "1a", 0, 0, 0], ["Fe", "2h", 0.5, 0.5, 0.2657], ["Am", "1b", 0, 0, 0.5], ["O", "1c", 0.5, 0.5, 0], ["O", "4i", 0, 0.5, 0.3057]], "relaxed_in": "r²SCAN+U (U = 2.5 eV on Fe)", "before_relaxation": {"source": "a calculated one, made by putting other elements into a structure from the Materials Project or the Crystallography Open Database, with its cell estimated from like compounds, by learned potentials and a fit to DFT's volumes", "space_group": "P4/mmm", "cell": {"a": 3.942, "c": 7.604}, "sites": [["Ba", "1a", 0, 0, 0], ["Fe", "2h", 0.5, 0.5, 0.2605], ["Am", "1b", 0, 0, 0.5], ["O", "1c", 0.5, 0.5, 0], ["O", "4i", 0, 0.5, 0.2992]]}}, "notes_on_the_results": {"notes": ["The states at the Fermi level are averaged over about 0.1 eV. Its bands overlap so little that this average may be what gives it most of them, so they and the Sommerfeld coefficient are only rough.", "Through its 12 O, Ba shares faces with 4 Ba, 8 Fe and 2 Am, and corners with 4 Ba and 8 Am. Through its 5 O, Fe shares faces with 4 Ba, edges with 4 Am, and corners with 5 Fe (Fe–O–Fe 163 to 180°). Through its 8 O, Am shares faces with 2 Ba, edges with 8 Fe and 4 Am, and corners with 8 Ba.", "The formation energy is relative to bcc Ba, Fe's fitted energy, distorted double hcp Am (antiferromagnetic in r²SCAN, unlike the real metal) and O₂'s fitted energy.", "The crystal lies 18 meV per atom above another structure of this formula, one built by analogy with a form of BaNdFe₂O₅, in space group Pmma. That structure has a formation energy of −2.460 eV per atom and 13.4 Å³ per atom, and is listed with 18 atoms in its primitive cell. On its own mesh of k-points, that structure's gap is 0.9 eV in r²SCAN+U (a full calculation may find another magnetic order, and a gap that differs by about 1 eV).", "The relaxed crystal is itself among the listed phases, one built by analogy with a form of BaEuFe₂O₅.", "The lowest calculated mixture of competing phases rests on the fitted energy of Fe, with which that metal's compounds are usually off by 0.1 eV for each of its atoms, and seldom by over 0.3. Alloys and other metal-rich compounds of Fe are left out in r²SCAN+U, and one of them might lower the mixture.", "In its magnetic order, a distortion strains the crystal by up to 0.2%, which is averaged out in the structure that is given.", "Occupations of the d shells' natural orbitals, out of 1 for each spin, with U = 2.5 eV on Fe: Fe, majority 1.00 × 3, 0.99, 0.98 and minority 0.57, 0.23, 0.09 × 2, 0.08.", "The electrons with a U may settle in several states, and this is the lowest that a search found in this cell.", "It has no gap, as the valence and conduction bands overlap, by at least 0.10 eV. r²SCAN puts the filled 5f levels of americium too high and the empty ones too low, which can close a gap.", "With spin–orbit coupling it has no gap, as the valence and conduction bands overlap by at least 0.10 eV. Without it there is none, as they overlap by at least 0.10 eV. The two overlaps come from different k-points, so a change in them needn't all be the coupling's.", "The crystal comes out as a metal with its U, which suits insulators: a U favours moments, and an order of charges or orbitals that would open a gap can be missed."]}, "run_times": {"relaxation_and_ground_state": ["r²SCAN+U single point, 19 runs (spin-polarised): from 18 s (18 atoms, 24 k-points, light settings) to 2.0 min (9 atoms, 810 k-points) on 4 vCPUs, summing to 15 min.", "r²SCAN+U single point, 6 runs (18 atoms, spin-polarised): from 14 s (147 k-points, light settings) to 2.0 min (400 k-points) on 16 vCPUs (AMD EPYC), summing to 4.0 min.", "r²SCAN+U search for the lowest filling of the orbitals, 2 runs (18 k-points, spin-polarised, light settings): 17 s (18 atoms) and 2.2 min (9 atoms) on 4 vCPUs (Intel Xeon).", "r²SCAN+U relaxation, 3 runs (spin-polarised): from 52 s (9 atoms, 300 k-points, 6 steps) to 1.9 min (18 atoms, 150 k-points, 6 steps) on 16 vCPUs (AMD EPYC), summing to 4.5 min.", "r²SCAN+U single point with band energies, 2 runs (18 atoms, 400 k-points, spin-polarised): 71 s (bands at 15 k-points) and 2.0 min (bands at 180 k-points) on 16 vCPUs.", "r²SCAN+U single point with density of states (18 atoms, 90 k-points, 720-point k-mesh for the density of states, spin-polarised): 45 s on 16 vCPUs (AMD EPYC).", "r²SCAN+U+SOC single point with density of states (18 atoms, 90 k-points, 720-point k-mesh for the density of states): 6.5 min on 16 vCPUs (AMD EPYC).", "r²SCAN+U+SOC single point with band energies (18 atoms, 90 k-points, bands at 14 k-points): 2.5 min on 16 vCPUs (AMD EPYC).", "Together these used 6.9 vCPU-hours."]}}